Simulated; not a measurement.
{"formula": "C3N", "space_group": "Cmmm", "property": "electric field gradients and quadrupole couplings", "method": {"name": "r²SCAN+rVV10", "program": "dft", "known_error": "In our tests on 74 crystals, 83 quadrupole couplings of various elements lay typically 10% from the measured ones, and within 25% four times in five, though small ones can be far off."}, "notes": ["The gradients are for atoms at rest. Vzz is the tensor's principal value of largest size. A coupling is the size of eQVzz/h, for the isotope's tabulated quadrupole moment Q (Stone, IAEA, INDC(NDS)-0833, 2021). A site's number counts its element's sites in the structure's order."], "caution": "Some of these results are doubtful; see the notes after them.", "values": {"sites": {"C1": {"Vzz_1e21_V_per_m2": 2.5, "asymmetry": 0.01}, "C2": {"Vzz_1e21_V_per_m2": 2.52, "asymmetry": 0.0}, "N": {"Vzz_1e21_V_per_m2": -11.5, "asymmetry": 0.01, "Vzz_axis": "along b (towards a neighbouring N)", "isotope": "14N", "quadrupole_coupling_size_MHz": 5.67, "highest_NQR_line_MHz": 4.27}}}, "structure": {"cell": {"a": 4.252, "b": 7.363, "c": 6.331}, "sites": [["C", "4g", 0.1667, 0, 0], ["C", "8p", 0.1667, 0.3334, 0], ["N", "4j", 0, 0.4256, 0.5]], "relaxed_in": "r²SCAN+rVV10", "starting_structure": "a calculated one from the Open Quantum Materials Database"}, "ground_state": {"method": "r²SCAN+rVV10", "program": "dft", "energy_above_hull_meV_per_atom": 18, "magnetic_order": "none"}, "notes_on_the_results": {"notes": ["By Löwdin's projections, N's p orbital along the axis of Vzz holds 1.35 electrons, and the two across it 0.99 each on average. These counts move charge from anions to cations, so they compare only between sites with like neighbours, and to about 0.03 electron. In our tests such counts followed large changes of a gradient, but not always those of about 10%.", "At C1 and C2, a coarser mesh of k-points may change the gradient by up to a quarter, or by 0.04 × 10²¹ V/m² where it is small.", "The remaining notes are on the crystal's structure and ground state.", "The ground state's bands, in r²SCAN+rVV10, touch or overlap only slightly, and that functional can close a real gap."]}, "run_times": {"this_property": ["r²SCAN+rVV10 single point with electric field gradients, 2 runs (8 atoms): 6 s (2,016 k-points) and 9 s (4,032 k-points) on 16 vCPUs (AMD EPYC).", "r²SCAN+rVV10 single point (8 atoms, 1,008 k-points): 5 s on 16 vCPUs (AMD EPYC).", "Together these used 5.3 vCPU-minutes."]}}